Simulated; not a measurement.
{"formula": "Cs2NaFeCl6", "space_group": "Fm-3m", "property": "effective masses", "method": {"name": "r²SCAN+U+rVV10 without spin–orbit coupling or phonons, as the bare bands' conductivity masses, averaged over each edge's carriers at 300 K", "program": "The DFT code and BoltzTraP2 26.3.1"}, "notes": ["The distance to the next band is the least at one k-point, among the states within 0.1 eV of the edge.", "The masses are averaged over magnetic domains.", "The moments are held in their order, which a real crystal may have lost at 300 K. Another order, even of nearly the same energy, can halve or double a heavy mass.", "These masses can depend strongly on the U, and with the same U two codes differed by a quarter in one of our tests. Real carriers in such a crystal may hop as small polarons, which are left out.", "The remaining notes are on the crystal's structure and ground state.", "In our tests on five chlorides and bromides, the gap in r²SCAN with a U was up to 1.5 eV too narrow.", "r²SCAN+U+rVV10 can choose the wrong magnetic order, or give one to a crystal that really has none."], "caution": "Some of these results are doubtful; see the notes after them.", "values": {"electron_mass_mₑ": 19, "electron_density_of_states_mass_mₑ": 12, "effective_density_of_conduction_states_at_300_K_per_cm3": 9.8e+20, "distance_to_the_next_conduction_band_of_its_spin_eV": 0.0, "hole_mass_mₑ": 2.5, "hole_density_of_states_mass_mₑ": 4.5, "effective_density_of_valence_states_at_300_K_per_cm3": 2.4e+20, "distance_to_the_next_valence_band_of_its_spin_eV": 0.0}, "structure": {"cell": {"a": 10.265}, "sites": [["Cs", "8c", 0.25, 0.25, 0.25], ["Na", "4a", 0, 0, 0], ["Fe", "4b", 0.5, 0.5, 0.5], ["Cl", "24e", 0.2664, 0, 0]], "relaxed_in": "r²SCAN+U+rVV10 (U = 2.5 eV on Fe)", "starting_structure": "a measured one from the Crystallography Open Database"}, "ground_state": {"method": "r²SCAN+U+rVV10", "program": "dft", "energy_above_hull_meV_per_atom": 0, "magnetic_order": "antiferromagnetic"}, "notes_on_the_results": {"notes": ["The magnetic cell is twice as large as the crystal's primitive cell. That folds the bands, so the next band can be the same one, brought from another wavevector."], "on_the_method": {"known_error": "We have no test on magnets or on bands as narrow as its electrons', whose masses depend strongly on the functional and the U, and whose real carriers often hop as small polarons."}}, "run_times": {"this_property": ["r²SCAN+U+rVV10 single point with band energies, 7 runs (20 atoms, 108 k-points, spin-polarised): from 13 s (bands at 1 k-point) to 1.7 min (bands at 320 k-points) on 16 vCPUs, summing to 5.6 min.", "BoltzTraP2, band interpolation and Boltzmann transport (20 atoms, 30 bands, 354 irreducible k-points): 10 s on 4 vCPUs (Intel Xeon).", "Together these used 91 vCPU-minutes."]}}